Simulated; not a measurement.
{"formula": "Ag2CdO4", "space_group": "I4_1/amd", "property": "Seebeck coefficient against doping and temperature", "of": {"carriers": "holes"}, "method": {"name": "Boltzmann equation at a constant relaxation time, on HSE06's bands with spin–orbit coupling, as our own script fitted them to its levels and r²SCAN's", "program": "The DFT code and BoltzTraP2 26.3.1", "known_error": "In our tests on 16 doped crystals with gaps under 1 eV in r²SCAN, it missed 66 measured coefficients by 20 μV/K in the median, and nine in ten by under 70."}, "notes": ["BoltzTraP2 interpolated the bands from 182 k-points that symmetry leaves distinct, and misses further points near the edges by about 2 meV.", "Each mass is that of one parabolic band with as many holes and the same conductivity or Seebeck coefficient.", "The values without an axis are for grains of all orientations side by side.", "While one sign of carrier conducts, the coefficient depends on how the relaxation time changes with energy, and not on its length. The second set of values has scattering in proportion to the density of states, which in doped crystals missed measurements by more, nearly always falling short, and sometimes had the wrong sign.", "Doping only moves the Fermi level in the static crystal's bands, which is crude at 10²¹ per cm³. Phonon drag and polarons are left out, and whether the crystal can be so doped or so heated isn't calculated.", "The remaining notes are on the crystal's structure and ground state.", "The gap of an oxide of Zn, Cd, In or tetravalent Sn in r²SCAN is often half the real one."], "caution": "Some of these results are doubtful; see the notes after them.", "structure": {"origin_choice": 2, "cell": {"a": 5.91, "c": 11.531}, "sites": [["Ag", "8c", 0, 0, 0], ["Cd", "4b", 0, 0.25, 0.375], ["O", "16h", 0, 0.02, 0.7554]], "relaxed_in": "r²SCAN", "starting_structure": "a calculated one from the Materials Project"}, "values": {"net_doping_per_cm3": [1e+18, 1e+19, 1e+20, 1e+21], "seebeck_coefficient_microvolt_per_K": {"300 K": [755, 556, 359, 166], "600 K": [825, 627, 429, 233], "900 K": [859, 661, 462, 264]}, "seebeck_coefficient_with_scattering_by_density_of_states_microvolt_per_K": {"300 K": [710, 512, 318, 136], "600 K": [795, 596, 399, 206], "900 K": [836, 637, 439, 243]}, "seebeck_coefficient_by_axis_microvolt_per_K": {"a": {"300 K": [749, 551, 353, 160], "600 K": [821, 622, 424, 229], "900 K": [859, 661, 462, 265]}, "c": {"300 K": [759, 561, 363, 170], "600 K": [829, 631, 432, 236], "900 K": [859, 661, 463, 264]}}, "conductivity_over_relaxation_time_1e18_per_ohm_m_s": {"300 K": [0.011, 0.11, 1.1, 11], "600 K": [0.01, 0.1, 1.0, 10], "900 K": [0.0095, 0.095, 0.95, 9.4]}, "conductivity_over_relaxation_time_by_axis_1e18_per_ohm_m_s": {"a": {"300 K": [0.0073, 0.073, 0.73, 7.2], "600 K": [0.0067, 0.067, 0.66, 6.5], "900 K": [0.0061, 0.061, 0.61, 6.0]}, "c": {"300 K": [0.018, 0.18, 1.8, 18], "600 K": [0.018, 0.18, 1.8, 18], "900 K": [0.016, 0.16, 1.6, 16]}}, "fermi_level_below_the_valence_band_top_eV": {"300 K": [-0.16, -0.1, -0.04, 0.04], "600 K": [-0.37, -0.25, -0.13, 0.0], "900 K": [-0.61, -0.43, -0.25, -0.06]}, "conductivity_mass_in_electron_masses": {"300 K": [2.6, 2.6, 2.6, 2.6], "600 K": [2.7, 2.7, 2.7, 2.8], "900 K": [3.0, 3.0, 3.0, 3.0]}, "seebeck_mass_in_electron_masses": {"300 K": [7.6, 7.6, 7.5, 7.1], "600 K": [6.5, 6.5, 6.5, 6.3], "900 K": [5.7, 5.7, 5.6, 5.5]}, "highest_power_factor_over_relaxation_time_1e10_W_per_m_K2_s": {"300 K": 30, "600 K": 55, "900 K": 66}, "doping_at_that_power_factor_per_cm3": {"300 K": 1e+21, "600 K": 1e+21, "900 K": 1e+21}, "seebeck_coefficient_at_that_power_factor_microvolt_per_K": {"300 K": 166, "600 K": 233, "900 K": 264}, "gap_of_these_bands_eV": 1.99}, "ground_state": {"method": "r²SCAN", "program": "dft", "energy_above_hull_meV_per_atom": 117, "magnetic_order": "none"}, "notes_on_the_results": {"notes": ["The bands are r²SCAN's, corrected by a fit to HSE06's own levels at 35 k-points. Near the edges the fit misses a point that is left out of it by about 7 meV, on average.", "The bands have a gap of 1.99 eV, against a gap of 0.82 eV in r²SCAN with spin–orbit coupling.", "Within 0.3 eV of their top, the valence bands have maxima at Γ (one valley, shared by 2 bands), at Γ (one valley, 0.04 eV lower) and at Γ (one valley, 0.10 eV lower).", "The highest power factor is sought among the dopings of 10¹⁷ to 10²¹ per cm³ that give the coefficient the carriers' own sign, and leave the Fermi level within 0.5 eV of the gap. At 300, 600 and 900 K it is still rising at one of those limits.", "The remaining notes are on the crystal's structure and ground state.", "The crystal lies 117 meV per atom above another structure of this formula, one built by analogy with a form of Cu₂CdO₄, in space group I4_1/a."]}, "run_times": {"this_property": ["r²SCAN+SOC single point with band energies, 6 runs (14 atoms, 5×5×5 k-mesh): from 6 s (bands at 5 k-points) to 25 s (bands at 36 k-points) on 16 vCPUs, summing to 1.7 min.", "Gaussian-process model of a hybrid's correction to the bands, 3 runs: 1 to 2 s each on 4 vCPUs (Intel Xeon), summing to 5 s.", "HSE06+SOC single point with band energies, 2 runs (14 atoms, 16 k-points, light settings): 73 s (bands at 18 k-points) and 76 s (bands at 12 k-points) on 16 vCPUs.", "BoltzTraP2, band interpolation and Boltzmann transport (14 atoms, 14 bands, 182 irreducible k-points): 6 s on 4 vCPUs (Intel Xeon).", "BoltzTraP2, band interpolation and search for valleys (14 atoms, 14 bands, 182 irreducible k-points): 2 s on 4 vCPUs (Intel Xeon).", "Together these used 68 vCPU-minutes."]}}